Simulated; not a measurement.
{"formula": "Hf3Co2Ir", "space_group": "P4/mmm", "property": "Mössbauer parameters", "of": {"nucleus": "193Ir"}, "method": {"name": "r²SCAN", "program": "dft", "known_error": "These runs use the DFT code's usual PAW data, as the ground state did."}, "notes": ["The hyperfine field rests on the calculated magnetic order, leaves out its orbital and dipolar parts, which can be as large, and isn't given as a value. It has hardly been tested at this nucleus, and may be several times off.", "Spin–orbit coupling is left out, which can move the gradients at and beside Hf and Ir. In our tests it moved some heavy elements' by next to nothing, and Bi's in Bi₂Se₃ by over half.", "The gradients are those of the magnetic state, whose order, uneven filling of the orbitals or slight distortion can give a site a gradient or an asymmetry that the structure's symmetry forbids.", "The remaining notes are on the crystal's structure and ground state.", "r²SCAN puts the magnetic metals Cr, Fe and Co too low in energy beside many of their compounds, so one that has been made can seem unstable, most of all where that element is among its competing phases.", "r²SCAN can give a metal moments that are too large, or that the real one lacks, and can choose the wrong order."], "structure": {"cell": {"a": 3.217, "c": 9.553}, "sites": [["Hf", "1a", 0, 0, 0], ["Hf", "2g", 0, 0, 0.3272], ["Co", "2h", 0.5, 0.5, 0.1666], ["Ir", "1d", 0.5, 0.5, 0.5]], "relaxed_in": "r²SCAN", "starting_structure": "a calculated one from the Alexandria database"}, "values": {"sites": {"Ir": {"isomer_shift_mm_per_s": 1.53, "quadrupole_splitting_mm_per_s": -2.34, "Vzz_1e21_V_per_m2": -15.2, "asymmetry": 0, "Vzz_axis": "along c", "contact_hyperfine_field_T": null}}}, "ground_state": {"method": "r²SCAN", "program": "dft", "energy_above_hull_meV_per_atom": 22, "magnetic_order": "ferromagnetic"}, "notes_on_the_results": {"notes": ["The parameters are for atoms at rest. Velocities are for the γ ray of 73 keV. The splitting has the sign of eQVzz, for the ground level's tabulated quadrupole moment Q of +751 mb (Stone, IAEA, INDC(NDS)-0833, 2021).", "At Ir the calculation gives a contact hyperfine field of +102.8 T, counted as positive along the crystal's net spin moment.", "By Löwdin's projections in the DFT code, Ir's d orbitals hold 7.99 electrons, and dxy + dx²−y² − (dxz + dyz)/2 − dz² is +0.07, with z along the axis of Vzz. These counts move charge from anions to cations, so they compare only between sites with like neighbours, and to about 0.03 electron. A positive imbalance makes Vzz more positive, but uneven p orbitals, which aren't counted, often outweigh it.", "The isomer shift is against Ir metal, from the density at the nucleus by a straight line that is fitted to the measured shifts of 7 sites. So few sites make the known error itself unsure, and five of them are complex ions, which we calculated in salts of our own choice."]}, "run_times": {"this_property": ["r²SCAN single point with electric field gradients (6 atoms, 3,888 k-points, spin-polarised): 58 s on 16 vCPUs (Intel Xeon).", "r²SCAN single point with electric field gradients on a coarser k-mesh as a check (6 atoms, 1,960 k-points, spin-polarised): 5.4 min on 4 vCPUs (Intel Xeon).", "r²SCAN single point (6 atoms, 1,024 k-points, spin-polarised): 2.2 min on 4 vCPUs (Intel Xeon).", "Together these used 46 vCPU-minutes."]}}